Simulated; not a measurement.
{"formula": "LiPaSnSe4", "space_group": "Imma", "property": "electric field gradients and quadrupole couplings", "method": {"name": "r²SCAN+rVV10", "program": "dft", "known_error": "In our tests on 74 crystals, 83 quadrupole couplings of various elements lay typically 10% from the measured ones, and within 25% four times in five, though small ones can be far off."}, "notes": ["The gradients are for atoms at rest. Vzz is the tensor's principal value of largest size. A coupling is the size of eQVzz/h, for the isotope's tabulated quadrupole moment Q (Stone, IAEA, INDC(NDS)-0833, 2021). A site's number counts its element's sites in the structure's order.", "Spin–orbit coupling is left out, which can move the gradients at and beside Pa and Sn. In our tests it moved some heavy elements' by next to nothing, and Bi's in Bi₂Se₃ by over half.", "The remaining notes are on the crystal's structure and ground state.", "Few compounds of Pa have been made, so a missing competing phase is likelier than usual.", "With spin–orbit coupling a gap in r²SCAN+rVV10 is usually too narrow, so it needn't be nearer the real one than the gap without."], "caution": "Some of these results are doubtful; see the notes after them.", "values": {"sites": {"Li": {"Vzz_1e21_V_per_m2": 0.036, "asymmetry": 0.09, "Vzz_axis": "along a", "isotope": "7Li", "quadrupole_coupling_size_MHz": 0.034, "highest_NQR_line_MHz": 0.017}, "Pa": {"Vzz_1e21_V_per_m2": null}, "Sn": {"Vzz_1e21_V_per_m2": 2.94, "asymmetry": 0.16}, "Se1": {"Vzz_1e21_V_per_m2": -10.7, "asymmetry": 0.35}, "Se2": {"Vzz_1e21_V_per_m2": 6.72, "asymmetry": 0.33}}}, "structure": {"cell": {"a": 8.05, "b": 8.35, "c": 12.029}, "sites": [["Li", "4e", 0, 0.25, 0.6382], ["Pa", "4a", 0, 0, 0], ["Sn", "4c", 0.25, 0.25, 0.25], ["Se", "8h", 0, 0.0042, 0.7748], ["Se", "8i", 0.2367, 0.25, 0.0046]], "relaxed_in": "r²SCAN+rVV10", "starting_structure": "a calculated one from the Alexandria database"}, "ground_state": {"method": "r²SCAN+rVV10", "program": "dft", "energy_above_hull_meV_per_atom": 42, "magnetic_order": "none"}, "notes_on_the_results": {"notes": ["In 10²¹ V/m², Vzz comes out as +19.8 (asymmetry 0.97) at Pa. That isn't given as a value, since the f shell may be partly filled, and this calculation can't be relied on for which of its orbitals are filled.", "Where the asymmetry is near 1, Vzz's sign and axis say little.", "The remaining notes are on the crystal's structure and ground state.", "At its size, the gap in r²SCAN+rVV10 is typically 20 to 40% too narrow, by our tests, and can be under half the real one."]}, "run_times": {"this_property": ["r²SCAN+rVV10 single point with electric field gradients (14 atoms, 5×5×5 k-mesh): 32 s on 16 vCPUs (Intel Xeon)."]}}